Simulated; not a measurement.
{"material": "amorphous SiO₂/largely crystalline HfO₂ with an oxide layer of 75% Ac and 25% Pm", "family": "dipole layers between amorphous silica and largely crystalline hafnia", "design": {"dopant": "Ac", "codopant": "Pm", "share": 25}, "added_cations_1e14_per_cm2": {"Ac": 5.44, "Pm": 1.81}, "method": "Learned potentials made this structure. NEP89 quenched the two films, and PET-MAD relaxed them, and then, with every mass set to 25 u, melted the middle of the stack at 5000 K, held it at 3200 K for 4.5 ps, cooled it to 1400 K in 9 ps and then to 100 K, and relaxed it. r²SCAN in our DFT code at 500 eV (PAW, Γ point, dipole correction) then relaxed it for up to 12 steps, towards 0.12 eV/Å. Atoms tagged 0 stayed where the potentials put them, and those tagged 2 moved as one body. The undoped stacks' and crystalline oxides' values were calculated beforehand in our DFT code, with the same PAW files. A threshold shift is the vacuum step of a blank, which is the same stack with a layer of HfO₂, less this stack's. The learned potential is poor for open 4f shells, so it melted La in place of Pm, and only the DFT relaxation tells the two apart. There Pm is trivalent, with its 4f electrons held in the core, so their levels are left out of the gap.", "check_against_measurements": "This method missed its check: for six elements, differences between mean shifts were 0.32 V off, where 0.25 was allowed and predicting no change gives 0.44. That supports a large change's direction, and not its size. The other quantities are unchecked. No measured shift was compared for Ac. No measured shift was compared for Pm.", "limits": "There is no silicon channel, gate metal or fixed charge, and the layer was put at the interface by hand. The potentials have no explicit long-range electrostatics. PET-MAD's energies favour large dipoles more than r²SCAN's do, so it probably exaggerates differences between layers. The slab's free faces can set its gap. The melt's height is fixed by an assumed volume for each oxide, which the added thickness mostly repeats.", "note": "This is one small glass. Its step scatters from glass to glass by 0.6 to 1.2 V, depending on the layer, so only the mean of many is a prediction. A state's shares are as our DFT code divides it among the atoms, and another division would give other shares.", "caution": "Some of these results are doubtful; see the notes after them.", "zero_of_the_shifts": "The blank only adds HfO₂ to HfO₂, which should shift nothing, yet its vacuum step lies 0.26 ± 0.05 V from that of the stack with no layer, for an unknown cause. So the zero of these shifts is unsure by about that much, and those from the blank were mostly more negative than the measured ones.", "threshold_shift_of_all_cells_V": {"mean": -0.536, "standard_error": 0.059, "cells": 127, "mean_from_the_stack_with_no_layer": -0.267}, "r2SCAN": {"vacuum_step_hafnia_less_silica_eV": -0.943, "slab_gap_eV": 4.528, "highest_filled_state_shares": {"O": 0.95, "Si": 0.0, "Hf": 0.03, "Ac": 0.01, "Pm": 0.0}, "lowest_empty_state_shares": {"O": 0.43, "Si": 0.01, "Hf": 0.54, "Ac": 0.02, "Pm": 0.0}, "threshold_shift_V": 0.209, "largest_force_left_eV_per_angstrom": 0.117, "dopants": {"Ac": {"effective_coordination_number": 5.7, "oxygen_bond_angstrom": 2.53, "share_of_its_oxygens_on_Si": 0.52, "share_of_its_oxygens_on_Hf": 0.62}, "Pm": {"effective_coordination_number": 5.45, "oxygen_bond_angstrom": 2.348, "share_of_its_oxygens_on_Si": 0.67, "share_of_its_oxygens_on_Hf": 0.5}}, "Si_O_Si_bridges": 40, "oxygens_on_one_Si": 16, "O_O_bonds": 0}, "structure_from_the_learned_potentials": {"cell_angstrom": [10.5, 10.5, 30.0], "elements": "O O Si O O O O O O O Si O O O Si Si O O Si Si O O Si Si O O Si O Si Si O Si Si Si Si Si O Si Si O Si O Si O O O O O Si O O O O O O Si O O O O O O O Si O O Si O O O O O O Hf Hf Hf O O O Hf O O O O O Hf O O O Hf Hf Hf O O O Hf O O O O O Hf O O O O O O O Hf O O O O Hf O Hf O O Hf Hf O O O Hf O O O O O Hf O Hf Hf Hf Hf O Hf O O O Hf O Hf Ac O Pm Ac O Pm O O O O Ac O O O O Ac O Ac Ac O", "tags": "10100010110100101111011010000011100011111111101011110000100000100001011122112221211122111112122221211212212122121111121221112222222111121112222111111111111111111111", "positions_angstrom": [[8.464, 8.91, 10.13], [10.096, 2.97, 6.17], [2.053, 10.481, 11.148], [10.276, 7.886, 8.294], [8.275, 9.634, 7.65], [0.673, 5.413, 7.412], [8.559, 5.171, 10.413], [6.567, 9.819, 5.505], [0.573, 5.925, 9.73], [1.257, 1.329, 11.738], [7.968, 6.648, 6.519], [7.074, 0.132, 15.17], [10.433, 0.871, 7.715], [6.603, 4.826, 8.511], [6.435, 9.972, 13.792], [10.237, 1.318, 6.16], [1.624, 4.301, 13.011], [1.817, 5.062, 15.384], [2.04, 4.505, 16.895], [0.915, 4.004, 14.399], [8.426, 7.992, 5.664], [3.495, 0.574, 10.592], [6.104, 3.095, 12.226], [3.906, 7.888, 8.069], [4.234, 6.898, 11.802], [9.047, 0.356, 5.536], [1.273, 0.52, 8.546], [5.052, 3.951, 6.69], [8.095, 9.594, 6.037], [8.754, 8.41, 8.602], [6.315, 4.527, 11.368], [5.117, 7.698, 10.759], [4.113, 2.051, 10.292], [2.573, 0.771, 6.006], [4.541, 2.48, 7.141], [5.128, 10.182, 6.171], [2.134, 9.421, 12.304], [1.483, 2.622, 10.761], [7.683, 8.802, 11.574], [7.67, 10.105, 12.671], [6.949, 5.291, 10.023], [6.05, 8.886, 11.36], [5.446, 7.336, 15.024], [3.042, 3.158, 10.933], [1.032, 2.458, 14.943], [2.347, 10.496, 7.442], [5.021, 3.372, 13.416], [4.578, 6.407, 7.921], [10.028, 4.642, 9.86], [0.226, 3.628, 10.905], [6.312, 6.743, 10.178], [7.523, 2.847, 12.946], [7.896, 7.128, 8.088], [5.435, 1.147, 6.852], [3.135, 2.264, 6.345], [9.962, 4.317, 7.133], [3.465, 3.665, 16.941], [4.354, 2.448, 8.747], [2.32, 7.533, 7.831], [6.473, 6.124, 6.162], [8.878, 5.3, 6.409], [1.109, 0.936, 5.325], [4.184, 8.338, 9.59], [0.96, 6.769, 8.306], [9.624, 3.639, 8.579], [4.681, 8.892, 7.056], [5.628, 5.337, 7.313], [1.562, 1.994, 9.241], [3.78, 10.468, 5.246], [8.261, 7.514, 12.321], [6.367, 8.378, 14.162], [1.237, 9.988, 9.798], [5.818, 5.691, 22.743], [7.073, 2.189, 24.324], [7.303, 9.202, 16.837], [6.04, 1.984, 20.67], [8.541, 5.694, 22.929], [5.819, 2.19, 22.742], [5.781, 0.441, 24.699], [3.34, 0.466, 19.382], [5.779, 7.446, 24.699], [9.917, 7.6, 21.086], [8.967, 8.303, 16.507], [3.877, 7.407, 14.667], [0.526, 3.942, 24.691], [9.658, 7.442, 23.217], [9.781, 9.252, 19.078], [4.605, 7.454, 21.047], [10.074, 3.821, 20.926], [1.486, 1.581, 16.958], [8.652, 0.675, 19.383], [7.075, 9.188, 24.324], [4.806, 2.032, 19.024], [3.294, 2.192, 22.938], [5.822, 9.187, 22.741], [9.656, 3.942, 23.216], [0.527, 0.441, 24.691], [7.142, 7.503, 21.034], [8.543, 9.191, 22.93], [5.088, 3.883, 20.931], [7.141, 0.208, 20.677], [4.405, 7.444, 23.229], [2.241, 5.459, 18.168], [8.223, 7.44, 24.747], [2.968, 3.942, 24.751], [4.569, 9.43, 18.944], [5.78, 3.944, 24.699], [4.62, 5.616, 19.049], [8.22, 3.942, 24.743], [1.818, 9.191, 24.324], [10.201, 1.865, 18.818], [0.526, 7.442, 24.691], [4.985, 0.17, 13.78], [7.63, 2.485, 19.607], [5.878, 5.862, 20.624], [4.641, 0.412, 21.085], [0.817, 2.274, 20.564], [0.569, 5.686, 22.735], [0.74, 3.587, 17.204], [1.819, 5.69, 24.323], [7.075, 5.692, 24.324], [7.432, 5.599, 19.371], [1.97, 0.431, 20.83], [1.738, 10.275, 18.174], [9.656, 0.443, 23.218], [3.291, 9.194, 22.938], [2.967, 0.442, 24.753], [3.292, 5.693, 22.937], [0.566, 2.19, 22.736], [8.222, 0.44, 24.746], [4.407, 0.443, 23.23], [9.919, 0.538, 21.078], [0.256, 9.081, 17.187], [0.682, 9.321, 20.64], [5.871, 9.08, 20.567], [4.408, 3.944, 23.227], [7.108, 8.638, 18.783], [3.707, 3.801, 19.191], [1.939, 8.063, 19.789], [0.568, 9.187, 22.736], [8.539, 2.191, 22.93], [1.82, 2.191, 24.323], [2.966, 7.442, 24.752], [8.546, 7.364, 19.545], [8.019, 5.511, 13.378], [1.762, 8.162, 16.404], [3.521, 7.565, 18.016], [1.071, 5.82, 20.382], [5.524, 2.101, 11.097], [3.615, 5.35, 13.226], [7.956, 0.417, 17.555], [2.347, 3.758, 20.651], [5.982, 5.858, 14.659], [9.816, 4.319, 14.436], [8.986, 1.809, 14.679], [7.576, 3.023, 16.092], [2.291, 2.171, 18.81], [9.889, 6.191, 18.641], [0.199, 0.219, 16.065], [5.249, 2.254, 15.638], [5.627, 7.926, 16.538], [2.797, 9.593, 14.505], [8.838, 4.008, 18.124], [3.206, 0.959, 16.14]]}, "structure_after_r2SCAN": {"cell_angstrom": [10.5, 10.5, 30.0], "elements": "O O Si O O O O O O O Si O O O Si Si O O Si Si O O Si Si O O Si O Si Si O Si Si Si Si Si O Si Si O Si O Si O O O O O Si O O O O O O Si O O O O O O O Si O O Si O O O O O O Hf Hf Hf O O O Hf O O O O O Hf O O O Hf Hf Hf O O O Hf O O O O O Hf O O O O O O O Hf O O O O Hf O Hf O O Hf Hf O O O Hf O O O O O Hf O Hf Hf Hf Hf O Hf O O O Hf O Hf Ac O Pm Ac O Pm O O O O Ac O O O O Ac O Ac Ac O", "tags": "10100010110100101111011010000011100011111111101011110000100000100001011122112221211122111112122221211212212122121111121221112222222111121112222111111111111111111111", "positions_angstrom": [[8.5, 8.912, 10.106], [10.096, 2.97, 6.17], [2.075, 10.493, 11.155], [10.276, 7.886, 8.294], [8.275, 9.634, 7.65], [0.673, 5.413, 7.412], [8.597, 5.198, 10.378], [6.567, 9.819, 5.505], [0.596, 5.932, 9.722], [1.286, 1.364, 11.716], [7.968, 6.648, 6.519], [7.465, 0.396, 15.027], [10.433, 0.871, 7.715], [6.603, 4.826, 8.511], [6.758, 10.143, 13.747], [10.237, 1.318, 6.16], [2.123, 4.399, 12.858], [2.238, 5.254, 15.171], [2.55, 4.754, 16.689], [1.394, 4.09, 14.222], [8.426, 7.992, 5.664], [3.525, 0.56, 10.585], [6.224, 3.103, 12.179], [3.906, 7.888, 8.069], [4.266, 6.955, 11.785], [9.047, 0.356, 5.536], [1.273, 0.52, 8.546], [5.052, 3.951, 6.69], [8.095, 9.594, 6.037], [8.754, 8.41, 8.602], [6.365, 4.536, 11.323], [5.166, 7.729, 10.754], [4.167, 2.029, 10.294], [2.573, 0.771, 6.006], [4.541, 2.48, 7.141], [5.128, 10.182, 6.171], [2.177, 9.467, 12.336], [1.543, 2.644, 10.73], [7.76, 8.778, 11.558], [7.885, 10.129, 12.548], [6.976, 5.319, 10.011], [6.118, 8.884, 11.398], [5.878, 7.428, 15.058], [3.096, 3.136, 10.859], [1.576, 2.577, 14.845], [2.347, 10.496, 7.442], [5.222, 3.468, 13.41], [4.578, 6.407, 7.921], [10.061, 4.646, 9.85], [0.284, 3.66, 10.91], [6.346, 6.773, 10.146], [7.679, 2.819, 12.819], [7.896, 7.128, 8.088], [5.435, 1.147, 6.852], [3.135, 2.264, 6.345], [9.962, 4.317, 7.133], [3.986, 3.945, 16.704], [4.354, 2.448, 8.747], [2.32, 7.533, 7.831], [6.473, 6.124, 6.162], [8.878, 5.3, 6.409], [1.109, 0.936, 5.325], [4.238, 8.364, 9.568], [0.96, 6.769, 8.306], [9.624, 3.639, 8.579], [4.681, 8.892, 7.056], [5.628, 5.337, 7.313], [1.547, 2.004, 9.211], [3.78, 10.468, 5.246], [8.318, 7.486, 12.293], [6.802, 8.616, 14.378], [1.252, 10.0, 9.804], [6.412, 5.959, 22.469], [7.667, 2.457, 24.051], [7.759, 9.355, 16.58], [6.589, 2.244, 20.378], [9.135, 5.961, 22.656], [6.413, 2.458, 22.469], [6.375, 0.708, 24.426], [3.871, 0.707, 19.077], [6.373, 7.714, 24.425], [10.488, 7.87, 20.836], [9.425, 8.484, 16.28], [4.315, 7.554, 14.711], [1.12, 4.21, 24.417], [10.251, 7.709, 22.944], [10.241, 9.476, 18.884], [5.167, 7.73, 20.775], [10.622, 4.051, 20.666], [1.875, 1.776, 16.854], [9.183, 0.906, 19.095], [7.669, 9.456, 24.051], [5.36, 2.303, 18.715], [3.887, 2.46, 22.665], [6.415, 9.454, 22.467], [10.249, 4.209, 22.943], [1.121, 0.709, 24.418], [7.686, 7.774, 20.814], [9.137, 9.458, 22.657], [5.651, 4.138, 20.671], [7.691, 0.476, 20.414], [4.999, 7.712, 22.955], [2.796, 5.746, 17.92], [8.816, 7.707, 24.474], [3.561, 4.209, 24.477], [5.097, 9.675, 18.649], [6.373, 4.212, 24.426], [5.162, 5.869, 18.806], [8.814, 4.209, 24.469], [2.412, 9.458, 24.051], [10.741, 2.08, 18.503], [1.119, 7.709, 24.418], [5.303, 0.296, 13.734], [8.166, 2.715, 19.295], [6.431, 6.128, 20.36], [5.198, 0.683, 20.784], [1.376, 2.516, 20.298], [1.163, 5.953, 22.461], [1.269, 3.845, 17.053], [2.413, 5.957, 24.049], [7.668, 5.959, 24.05], [7.98, 5.863, 19.146], [2.574, 0.711, 20.624], [2.038, 10.474, 18.19], [10.25, 0.71, 22.945], [3.885, 9.462, 22.665], [3.56, 0.71, 24.48], [3.885, 5.961, 22.663], [1.16, 2.457, 22.463], [8.816, 0.708, 24.472], [5.001, 0.71, 22.956], [10.487, 0.823, 20.79], [0.715, 9.206, 17.043], [1.281, 9.614, 20.325], [6.415, 9.35, 20.282], [5.001, 4.212, 22.954], [7.636, 8.921, 18.568], [4.248, 4.062, 18.948], [2.54, 8.294, 19.608], [1.162, 9.454, 22.463], [9.133, 2.458, 22.657], [2.414, 2.459, 24.049], [3.559, 7.709, 24.478], [9.079, 7.646, 19.334], [8.336, 5.393, 13.282], [2.302, 8.341, 16.389], [4.055, 7.764, 17.87], [1.591, 6.069, 20.107], [5.58, 2.092, 11.09], [4.02, 5.5, 13.35], [8.574, 0.558, 17.247], [2.915, 4.024, 20.417], [6.353, 5.976, 14.558], [10.291, 4.327, 14.231], [9.45, 1.854, 14.514], [8.091, 3.276, 15.842], [2.811, 2.428, 18.615], [10.421, 6.546, 18.337], [0.785, 0.282, 15.833], [5.744, 2.405, 15.632], [6.141, 7.864, 16.605], [3.143, 9.78, 14.454], [9.344, 4.302, 17.825], [3.691, 1.046, 16.342]]}, "notes_on_the_results": {"known_limit": "Where our DFT code holds a lanthanide's 4f shell in the core, it uses pslibrary's PAW files with an added f projector. That projector was set by agreement with VASP, so a repeat in VASP isn't wholly independent. "}, "run_times": ["melt and quench of 2 cells with the learned potential PET-MAD, 64 runs (164 atoms): 2,032 to 6,404 s each on 4 vCPUs (AMD EPYC, Intel Xeon).", "r²SCAN relaxation in our DFT code, 127 runs (164 atoms): 385 to 2,608 s each on 16 vCPUs (AMD EPYC, Intel Xeon).", "HSE06 single point in our DFT code, 4 runs (164 atoms): 927 to 1,540 s each on 16 vCPUs (AMD EPYC)."]}